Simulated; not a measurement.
{"material": "amorphous Sn₅₁Zn₂₂W₂₀Ga₇ oxide", "nominal_atomic_percent": {"Ga": 2.38, "O": 66.04, "Sn": 17.32, "W": 6.79, "Zn": 7.47}, "how_its_cells_were_made": "The learned potential PET-MAD-S 1.6 cooled 6 melts of about 100 atoms (starting temperature 3000 to 3600 K) at 66 to 80 K/ps, with its pressure corrected to DFT's, to 45% of their starting temperature, and then to 300 K in a few ps. VASP, in r²SCAN+rVV10 without spin, then relaxed each glass's atoms and volume at 0 K. Springs kept the hot anions from pairing. So fast a quench leaves more disorder than a real glass has, and the composition may really crystallise or unmix.", "cell": "Number 6 of 6. One cell's values scatter about the glass's.", "atoms_in_the_cell": {"Ga": 2, "O": 68, "Sn": 18, "W": 7, "Zn": 8}, "structure": {"method": "A learned potential's quench, last relaxed in r²SCAN+rVV10 by our DFT code.", "cubic_cell_side_angstrom": 10.98, "positions_angstrom": {"Ga": [[7.52, 0.87, 8.4], [1.67, 8.56, 4.94]], "O": [[3.77, 2.23, 5.22], [7.32, 4.66, 1.35], [9.76, 1.61, 0.69], [7.92, 7.19, 0.26], [6.43, 10.59, 7.36], [5.08, 6.25, 0.7], [1.19, 2.13, 6.47], [5.56, 10.29, 9.72], [2.33, 2.74, 1.3], [6.13, 9.92, 4.08], [9.92, 4.38, 1.4], [8.53, 10.94, 9.65], [8.86, 0.21, 4.28], [6.78, 6.61, 6.5], [3.0, 9.87, 4.8], [4.55, 8.42, 2.69], [3.94, 0.3, 7.0], [8.37, 9.08, 5.9], [2.11, 7.1, 3.92], [3.04, 9.69, 8.95], [1.48, 8.13, 6.69], [2.7, 0.89, 3.35], [1.3, 10.91, 0.15], [6.37, 1.62, 5.41], [0.09, 10.72, 8.49], [8.49, 4.11, 9.96], [6.91, 1.73, 10.93], [5.2, 4.35, 6.71], [2.87, 7.6, 0.05], [3.42, 6.24, 8.17], [0.71, 7.46, 9.14], [2.44, 3.9, 3.61], [2.91, 4.53, 10.26], [1.19, 2.2, 9.81], [7.76, 8.28, 8.83], [9.93, 6.67, 6.16], [9.96, 9.53, 0.26], [0.03, 4.54, 4.07], [8.02, 2.35, 2.57], [6.36, 2.24, 8.26], [3.45, 2.78, 8.2], [1.57, 5.15, 6.16], [4.95, 8.35, 7.52], [4.15, 6.6, 5.7], [10.44, 7.19, 1.23], [3.91, 10.4, 1.16], [8.21, 4.26, 4.73], [9.86, 2.31, 8.68], [5.71, 6.0, 8.97], [6.86, 6.59, 2.75], [4.03, 1.56, 10.53], [8.78, 5.83, 8.33], [5.21, 1.13, 2.54], [8.7, 0.79, 6.87], [5.4, 3.91, 3.63], [0.36, 4.83, 8.86], [8.75, 8.75, 2.59], [1.46, 8.73, 1.9], [10.8, 10.68, 2.4], [0.32, 2.19, 2.97], [9.27, 6.41, 3.65], [0.01, 8.57, 4.0], [6.79, 9.79, 1.03], [1.62, 5.7, 1.46], [4.84, 3.66, 1.22], [9.81, 4.05, 6.69], [4.09, 5.85, 2.99], [0.54, 10.7, 5.75]], "Sn": [[1.49, 6.34, 7.68], [9.61, 1.24, 2.79], [0.87, 3.98, 2.19], [5.47, 0.53, 0.5], [4.18, 10.37, 3.18], [2.93, 7.23, 2.03], [6.67, 8.55, 2.66], [7.31, 10.84, 5.54], [2.33, 0.82, 5.46], [8.78, 6.09, 1.75], [8.41, 7.53, 7.16], [2.89, 5.44, 4.73], [8.1, 9.15, 10.56], [8.26, 2.99, 0.63], [10.55, 0.38, 10.31], [4.98, 2.27, 6.86], [10.64, 1.11, 7.09], [3.87, 2.64, 2.95]], "W": [[4.68, 9.96, 8.15], [5.54, 5.11, 1.99], [2.85, 2.79, 9.91], [10.6, 8.85, 2.15], [5.16, 6.07, 7.17], [9.74, 4.18, 8.48], [9.66, 5.23, 4.96]], "Zn": [[1.23, 9.21, 8.29], [3.95, 6.19, 10.07], [7.42, 6.03, 9.78], [6.96, 2.89, 4.11], [0.94, 6.69, 10.88], [2.65, 9.57, 10.92], [1.53, 0.95, 1.73], [9.96, 9.74, 5.05]]}}, "density": {"method": "The volume that VASP's r²SCAN+rVV10 gave after the learned potential's quench.", "known_error": "It was 4% from the measured density (root mean square) in 45 oxide glasses and dense films.", "g_per_cm3": 6.49}, "thermal_conductivity": {"method": "Calculated by the harmonic theory of Allen and Feldman, in r²SCAN+rVV10 without spin, by our plane-wave PAW DFT code. That relaxed the cell's atoms again at its volume, to 0.003 eV/Å, and found its force constants by perturbation theory, at 500 eV and Γ. They were interpolated to 4×4×4 wavevectors, with the long-ranged forces of the Born charges. A mode's diffusivity sums its couplings to the others by the heat flux, and we gave that sum's delta function a Gaussian's standard deviation of 1 meV, which is four spacings of the lower half of the modes. The modes have Bose–Einstein statistics, and the structure is frozen at every temperature. Anharmonicity, the long free paths of sound waves, any electrons' heat and a film's interfaces are left out.", "known_error": "It usually reads low, and it failed its check on films. For about 55 bulk oxide glasses at room temperature, it gave a median 0.8 of the measured value, and 0.65 to 1.1 for eight in ten. About a quarter of those were measured as diffusivities, which we multiplied by our own heat capacities. For 19 oxide and nitride films the median was 0.8 too, but that range was 0.5 to 1.6, and it predicted the changes between one laboratory's films no better than assuming none. In–Zn and In–Ga–Zn oxides read 0.45 to 0.75, and no oxide of Hf or Zr could be checked. Other temperatures are nearly unchecked, and the cold values can be much lower still, as Si₃N₄'s was at 100 K.", "at_300_k_w_per_m_k": 0.746, "along_x_y_and_z_at_300_k_w_per_m_k": [0.76, 0.744, 0.733], "by_temperature_w_per_m_k": {"100 K": 0.421, "150 K": 0.552, "200 K": 0.64, "250 K": 0.702, "300 K": 0.746, "400 K": 0.801, "500 K": 0.833, "600 K": 0.852}}, "dielectric_response": {"method": "Perturbation theory in r²SCAN+rVV10 by our DFT code, on a shifted 2×2×2 mesh, with the ions' part from the harmonic modes at Γ. One soft mode can dominate that part in a cell.", "known_error": "These weren't themselves checked against measurements. In 356 oxide cells both constants were a median 2% above those of a method in VASP, whose static constant erred by about 25% against measured oxides. That one was 1.6 to 1.8 times too high for five of nine films with much La or Zr, and only 0.4 to 0.6 of the four highest measured constants, those of Nb₂O₅, SrTa₂O₆, LaLuO₃ and a bismuth borate.", "electronic_dielectric_constant": 4.27, "static_dielectric_constant": 16.7, "mean_born_charges_e": {"Ga": 3.18, "O": -2.11, "Sn": 4.3, "W": 5.96, "Zn": 2.29}}, "run_times": ["r²SCAN+rVV10 relaxation, perturbation theory with a field and Allen–Feldman sums in our DFT code (103 atoms): 725 s on 16 vCPUs (AMD EPYC)."]}